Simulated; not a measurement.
{"formula": "Fe2Al", "space_group": "I4_1/amd", "property": "plasma frequency and Fermi velocity", "method": {"name": "r²SCAN", "program": "The DFT code and BoltzTraP2 26.3.1", "known_error": "In our tests on 28 metals, its plasma frequencies missed the measured ones by 13% in the median and were mostly too high, most of all in the magnets Fe and FeSn, at 1.7 and 2.6 times the measured."}, "notes": ["BoltzTraP2 interpolated the bands from 872 irreducible k-points. The sums over the Fermi surface are at 300 K, without spin–orbit coupling. The plasma frequency is Drude's, unscreened. All electrons are taken to have one mean free path λ, which isn't calculated. Correlations that make electrons heavier are left out.", "These are the figures of the magnetic order that is given, and can change much with that order.", "The remaining notes are on the crystal's structure and ground state.", "r²SCAN puts the magnetic metals Cr, Fe and Co too low in energy beside many of their compounds, so one that has been made can seem unstable, most of all where that element is among its competing phases.", "r²SCAN can give a metal moments that are too large, or that the real one lacks, and can choose the wrong order."], "structure": {"origin_choice": 2, "cell": {"a": 3.633, "c": 22.664}, "sites": [["Fe", "8e", 0, 0.25, 0.1253], ["Fe", "8e", 0, 0.25, 0.2915], ["Al", "8e", 0, 0.25, 0.7941]], "relaxed_in": "r²SCAN", "starting_structure": "a calculated one from the Alexandria database"}, "values": {"plasma_frequency_eV": 4.48, "rms_fermi_velocity_1e5_m_per_s": 4.47, "resistivity_times_mean_free_path_1e-16_ohm_m2": 13.6, "lowest_plasma_frequency_eV": 3.57, "highest_plasma_frequency_eV": 4.87, "resistivity_times_mean_free_path_along_best_axis_1e-16_ohm_m2": 12.2, "resistivity_times_mean_free_path_along_worst_axis_1e-16_ohm_m2": 17.5, "spin_polarisation_of_current_percent": 69}, "ground_state": {"method": "r²SCAN", "program": "dft", "energy_above_hull_meV_per_atom": 48, "magnetic_order": "ferromagnetic"}, "notes_on_the_results": {"notes": ["The plasma frequency is 4.87 eV in the ab plane and 3.57 along c, with a root mean square of 4.48.", "The resistivity times λ is 12.2 × 10⁻¹⁶ Ω m² in the ab plane and 17.5 along c, with a harmonic mean of 13.6.", "The mean plasma frequency is 4.12 eV for the majority spin and 1.75 eV for the minority spin, which add in squares. In these sums the two spins have 0.18 and 0.30 states per eV and atom, with root-mean-square velocities of 6.65 and 2.23 × 10⁵ m/s. With one relaxation time, the current's spin polarisation is 69%, in favour of the majority spin.", "The remaining notes are on the crystal's structure and ground state.", "The crystal lies 48 meV per atom above another structure of this formula, one from Alexandria in space group P-3m1."]}, "run_times": {"this_property": ["r²SCAN single point with band energies, 9 runs (12 atoms, 675 k-points, spin-polarised): from 17 s (bands at 63 k-points) to 34 s (bands at 320 k-points) on 16 vCPUs (AMD EPYC), summing to 3.7 min.", "BoltzTraP2, band interpolation and Boltzmann transport, 4 runs (12 atoms, 15 bands): from 12 s (63 irreducible k-points) to 23 s (872 irreducible k-points) on 4 vCPUs (AMD EPYC), summing to 68 s.", "Together these used 64 vCPU-minutes."]}}